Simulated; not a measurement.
{"property": "segregation of a dopant, solute or vacancy to a planar fault", "host": "Ag", "host_structure": "fcc", "fault": "intrinsic stacking fault on (1 1 1)", "guest": "Mn on a site of Ag", "series": ["Guests on sites of Ag at the intrinsic stacking fault on (1 1 1) in fcc Ag"], "definition": "A segregation energy is that of the cell with the guest at a site, less that with it at the reference, 13.0 Å from the fault's middle. A negative one means that the fault binds the guest.", "method": "r²SCAN, with plane waves and PAW, in a fixed periodic cell of 132 sites, in which the faults lie 26 Å apart and the guest 10.1 Å from its images. The learned potential PET-MAD, which knows no charge, relaxed 15 starts, with the guest or its neighbours pushed off each site. r²SCAN relaxed every atom, from each ideal site, keeping each start's symmetry. The plane waves faded out smoothly about a cutoff of 480 eV, with Gaussian smearing of 0.2 eV, and energies are taken to zero width. It was relaxed on 4×4×1 k-points, and its energy is on 6×6×2. The DFT code's search for lower electronic states ran on each final structure, on the coarser mesh, and included magnetic ones. PBEsol and RPBE repeated the main sites as single points on r²SCAN's structures, at 360 and 360 eV. The structures were scaled by 0.988 for PBEsol and 1.026 for RPBE, which brings the pure host to that functional's own volume. There is no spin–orbit coupling, and no vibration or temperature. Neighbours are listed out to 3.54 Å, or to 1.22 times the nearest one's distance if that is more.", "known_errors": "No segregation energy has been checked directly. The changes that they imply in an intrinsic fault's energy missed their check against four measured alloys of Cu and Ag, with 5 to 10% of solute: all fell, as measured, but the median error was 75% (8 mJ/m²), and the three of Cu fell too far. Wider or longer cells, or denser k-meshes, moved the energies of ten substitutional solutes in nonmagnetic elemental metals by 0.005 eV (5%) on average, and at most by 0.02. Larger cells weren't tried in compounds. A search with three times the starts and no symmetry changed one of 13 cases drawn at random, none of them an interstitial, by over 0.01 eV. That was Ni in TiN, by 0.06, which can leave its site in several directions. A metal's expansion is an estimate, corrected by the finer mesh's stress and a guessed stiffness, and can differ by 0.05 Å from its relaxed structure's.", "segregation_energy_on_the_site_nearest_the_fault's_middle_eV": {"r2SCAN": 0.003, "PBEsol": 0.009, "RPBE": 0.005}, "agreement": "Every method is within 0.01 of zero.", "sites": [{"height_ang": -1.19, "segregation_energy_eV": {"r2SCAN": 0.003, "PBEsol": 0.009, "RPBE": 0.005}, "r2SCAN": {"without_the_guest": {"stacking": "hexagonal", "neighbours_ang": "9 Ag at 2.904, 3 Ag at 2.910", "bader_charge_e": 0.0}, "neighbours_ang": "9 Ag at 2.888, 3 Ag at 2.893", "move_off_the_site_ang": 0.0, "bader_charge_e": 0.81, "moment_muB": 4.39, "segregation_on_the_coarser_mesh_eV": 0.007}}, {"height_ang": -3.56, "segregation_energy_eV": {"r2SCAN": 0.003, "PBEsol": 0.002, "RPBE": 0.002}, "r2SCAN": {"without_the_guest": {"stacking": "cubic", "neighbours_ang": "12 Ag at 2.904", "bader_charge_e": 0.0}, "neighbours_ang": "12 Ag at 2.888", "move_off_the_site_ang": 0.0, "bader_charge_e": 0.81, "moment_muB": 4.38, "segregation_on_the_coarser_mesh_eV": 0.001}}, {"height_ang": -5.93, "segregation_energy_eV": {"r2SCAN": 0.003}, "r2SCAN": {"without_the_guest": {"stacking": "cubic", "neighbours_ang": "12 Ag at 2.903", "bader_charge_e": 0.0}, "neighbours_ang": "12 Ag at 2.887", "move_off_the_site_ang": 0.0, "bader_charge_e": 0.81, "moment_muB": 4.38, "segregation_on_the_coarser_mesh_eV": 0.001}}, {"height_ang": -10.67, "segregation_energy_eV": {"r2SCAN": 0.001}, "r2SCAN": {"without_the_guest": {"stacking": "cubic", "neighbours_ang": "12 Ag at 2.903", "bader_charge_e": 0.0}, "neighbours_ang": "12 Ag at 2.887", "move_off_the_site_ang": 0.0, "bader_charge_e": 0.81, "moment_muB": 4.38, "segregation_on_the_coarser_mesh_eV": 0.0}}, {"height_ang": 13.04, "role": "the reference", "stands_at_eV": 0.0, "r2SCAN": {"without_the_guest": {"stacking": "cubic", "neighbours_ang": "12 Ag at 2.903", "bader_charge_e": 0.0}, "neighbours_ang": "12 Ag at 2.887", "move_off_the_site_ang": 0.0, "bader_charge_e": 0.81, "moment_muB": 4.38}}], "change_in_the_fault's_energy_for_each_percent_of_those_sites_mJ_per_m2": {"about": "It's an estimate for dilute guests spread at random, with no segregation. One part sums the energies on the 6 atomic planes of Ag nearest the fault, and is uncertain by about 0.7, from the reference alone. The other is from the fault's own stress, as each per cent changes the lattice by −0.022%, taken as alike along all axes.", "r2SCAN": 0.3, "its_parts": {"from_the_sites": 0.4, "from_the_lattice": -0.1}}, "relaxation_volume_at_the_reference_from_the_cell's_pressure_r2SCAN_ang3": -1.1, "clean_fault_r2SCAN": {"energy_mJ_per_m2": 18.7, "expansion_along_the_normal_ang": 0.02, "volume_for_each_site_ang3": 17.3}, "perfect_crystal_r2SCAN": {"space_group": "Fm-3m (225)", "unstrained_cell_to_which_the_indices_refer": {"a_ang": 4.105, "b_ang": 4.105, "c_ang": 4.105, "alpha": 90.0, "beta": 90.0, "gamma": 90.0}, "bulk_modulus_at_fixed_shape_and_sites_GPa": 103}, "structures_r2SCAN": {"about": "The atoms are those nearest the guest, in Å from it, with z along the fault's normal.", "cell_ang": [[8.708, -5.028, 0.0], [0.0, 10.055, 0.0], [0.0, 0.0, 26.087]], "at_a_height_of_-1.19_ang": ["Mn 0.000 0.000 0.000", "Ag 1.444 2.501 -0.002", "Ag 2.887 0.000 -0.002", "Ag -1.444 -2.501 -0.002", "Ag 1.444 -2.501 -0.002", "Ag -2.887 0.000 -0.002", "Ag -1.444 2.501 -0.002", "Ag 1.444 0.834 -2.362", "Ag 0.000 -1.667 -2.362", "Ag -1.444 0.834 -2.362", "Ag 1.445 0.834 2.363", "Ag 0.000 -1.668 2.363", "Ag -1.445 0.834 2.363", "Ag -2.903 -1.676 -2.375", "Ag -2.902 -1.675 2.377", "Ag 2.903 -1.676 -2.375", "Ag 2.902 -1.675 2.377", "Ag 0.000 3.352 -2.375", "Ag 0.000 3.351 2.377", "Ag 0.000 0.000 4.747", "Ag 4.353 2.513 -0.002", "Ag 0.000 -5.027 -0.002", "Ag -4.353 2.513 -0.002", "Ag -1.451 -0.837 -4.743", "Ag 0.000 1.675 -4.743", "Ag 1.451 -0.837 -4.743", "Ag 1.451 -4.190 -2.376", "Ag 1.451 -4.191 2.376", "Ag -2.903 3.351 -2.376", "Ag -2.904 3.352 2.376"], "at_the_reference": ["Mn 0.000 0.000 0.000", "Ag 1.444 0.834 -2.357", "Ag 1.444 2.500 0.000", "Ag 2.887 0.000 0.000", "Ag -1.444 -0.834 2.357", "Ag -1.444 -2.500 0.000", "Ag 1.444 -0.834 2.357", "Ag 0.000 -1.668 -2.357", "Ag 1.444 -2.500 0.000", "Ag -2.887 0.000 0.000", "Ag 0.000 1.668 2.357", "Ag -1.444 0.834 -2.357", "Ag -1.444 2.500 0.000", "Ag 2.903 1.676 2.371", "Ag -2.903 -1.676 -2.371", "Ag 0.000 -3.352 2.371", "Ag 2.903 -1.676 -2.371", "Ag -2.903 1.676 2.371", "Ag 0.000 3.352 -2.371", "Ag 1.450 0.837 4.738", "Ag -1.450 -0.837 -4.738", "Ag 0.000 -1.675 4.738", "Ag 1.450 -0.837 -4.738", "Ag -1.450 0.837 4.738", "Ag 0.000 1.675 -4.738", "Ag -4.354 -0.838 2.369", "Ag 2.903 3.351 -2.369", "Ag -2.903 -3.351 2.369", "Ag 4.354 0.838 -2.369", "Ag -1.451 -4.190 -2.369"]}, "run_times": ["r²SCAN relaxation of the perfect crystal, in the DFT code (1 atoms): 11 s on 8 vCPUs (AMD EPYC).", "r²SCAN relaxation of a fault, with single points of it and of the perfect crystal, in the DFT code (11 atoms): 228 s on 16 vCPUs (AMD EPYC).", "a search of a guest's sites and forms on the learned potential PET-MAD (132 atoms): 59 s on 16 vCPUs (AMD EPYC).", "r²SCAN runs of the wide cell without a guest, in the DFT code, 2 runs (132 atoms): 57 to 190 s each on 16 vCPUs (AMD EPYC, Intel Xeon).", "r²SCAN relaxation and single point of a guest at one site, in the DFT code, 5 runs (132 atoms): 716 to 1,600 s each on 16 vCPUs (AMD EPYC, Intel Xeon).", "PBEsol search for the perfect crystal's volume, in the DFT code (1 atoms): 5 s on 8 vCPUs (AMD EPYC).", "PBEsol single points on r²SCAN's structures, in the DFT code, 3 runs (132 atoms): 408 to 1,081 s each on 16 vCPUs (AMD EPYC, AMD EPYC 9755, Intel Xeon 6975P-C).", "RPBE search for the perfect crystal's volume, in the DFT code (1 atoms): 6 s on 8 vCPUs (AMD EPYC).", "RPBE single points on r²SCAN's structures, in the DFT code, 3 runs (132 atoms): 688 to 1,317 s each on 16 vCPUs (AMD EPYC 9755, Intel Xeon)."]}